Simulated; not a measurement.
{"reaction": "WCl5(NEtMe) → WCl5 + NEtMe", "what": "Loss of NEtMe from pentachloro(ethylmethylamido)tungsten as a radical, in the gas", "ligands": {"NEtMe": "ethylmethylamido"}, "about": "Each species is calculated as one uncharged molecule in vacuum, in its lowest form found, whatever its form in a real solid, liquid or vapour. Molecules are chosen to fill series, and some have never been made.", "series": ["Loss of X from WCl5X as a radical, in the gas", "Loss of NEtMe from W(NEtMe)Z5 as a radical, in the gas"], "method": {"program": "The DFT code, in Gaussian basis sets, with all electrons and scalar relativity (X2C).", "structures": "Shapes, conformers and spins were searched with the learned potential OrbMol-v2. The lowest few of each spin were then relaxed in PBE0-D3(BJ), which also gave the harmonic vibrations. That used x2c-TZVPPall on C and H, and the energies' basis on other atoms.", "energies": "Single points on those structures, each with a search for lower electronic states, in x2c-TZVPPall (quadruple zeta from K on) with added diffuse functions, and with no counterpoise correction. Open shells are unrestricted, and so is a singlet where that lowers it. Each species has the spin that is lowest in ωB97M-V, which is the main method. ωB97M(2) is a double hybrid. Its second-order term can fail badly for a partly filled d shell, above all in the first row.", "CCSD(T)": "On restricted Hartree–Fock orbitals, in x2c-TZVPPall, plus MP2's change on going to x2c-QZVPPall with added diffuse functions. Hf to Hg instead have cc-pwCVTZ-PP and cc-pwCVQZ-PP, with core potentials. The valence is correlated, with any shells just under it, and the rest is frozen. It isn't extrapolated to a complete basis.", "thermal_terms": "An ideal gas at 1 bar, of rigid rotors with PBE0-D3(BJ)'s unscaled harmonic vibrations. The entropy of modes under about 100 cm⁻¹ is damped by Grimme's formula. Only one conformer counts, so entropies and free energies of floppy molecules are rough. All the methods share these terms, and the spin–orbit shift.", "charges_and_bond_orders": "Intrinsic charges and spin populations come from the DFT code's own form of intrinsic atomic orbitals, and bond orders are Wiberg–Mayer indices in similar orbitals.", "spin_orbit_coupling": "Its shift is that of self-consistent two-component PBE0, in a triple-zeta basis with spin–orbit core potentials on heavy atoms. A light degenerate radical has its first-order lowering instead, and a free F, Cl or Br atom has its hydride's shift plus that lowering (an atom's from the DFT code's built-in PBE atom)."}, "check_against_measurements": "This reaction counts as unchecked, as the check had too few cases like it. On 30 measured transition metals' bond enthalpies (nearly all to F, Cl or methyl, and none of them to Zr or Hf), ωB97M-V is off by a mean of 18 kJ/mol (4.8%), and passes the marks that were set beforehand.", "check_of_the_search": "Of 139 random reactions that were searched again, with 2.5 times the effort and other random starts, 0 of 263 species and 2 of 32 saddles came out over 4 kJ/mol lower. The largest fall in a barrier was 41 kJ/mol (13%). The reaction enthalpies moved by a mean of 0.1 kJ/mol (0.04%). That leaves out 1 whose repeat hadn't ended.", "doubts": ["WCl5 has a degenerate ground state, whose spin–orbit lowering (about 13 kJ/mol to first order) is treated only roughly, and may be missed in part or wholly. Every method shares that error.", "Some of these results are doubtful; see the notes after them."], "products_less_reactants": {"enthalpy_at_298_K_kJ_per_mol": {"ωB97M-V": 182.1, "PBE0-D3(BJ)": 198.4, "r²SCAN-D4": 210.5, "ωB97M(2)": 225.2, "CCSD(T)": 223.1}, "agreement": "The 5 values agree on its sign. They span 43 kJ/mol, or 24% of ωB97M-V's.", "its_parts_kJ_per_mol": {"ωB97M-V electronic energy": 204.1, "spin–orbit shift": -9.2, "PBE0-D3(BJ) zero-point energy": -15.3, "heating to 298 K": 2.6}, "PBE0-D3(BJ)_entropy_at_298_K_J_per_mol_K": 199, "ωB97M-V_Gibbs_energy_at_1_bar_kJ_per_mol": {"298 K": 123, "500 K": 83, "700 K": 45}, "D3(BJ)_dispersion's_part_of_PBE0's_value_kJ_per_mol": 30.7}, "the_broken_bond_in_PBE0-D3(BJ)": {"ligand": "NEtMe", "distances_Å": {"W–N": 1.932}, "bond_order": 1.13, "relaxed_force_constant_N_per_m": 373, "ligand's_intrinsic_charge_e": 0.06, "ligand's_Bader_charge_e": -0.15, "electronic_energy_to_part_the_unrelaxed_fragments_kJ_per_mol": 337, "their_relaxation_afterwards_kJ_per_mol": {"the rest": -105, "the ligand": -11}}, "ceilings_on_the_rate": {"method": "A rough ceiling, as no path was searched: the equilibrium constant, times the rate at which the two products would rejoin if every collision of hard spheres 5 Å across did so, and at most kT/h. A barrier to rejoining, a change of spin or the need to line up makes the real rate lower, perhaps by powers of ten. It's the forward rate alone, in the high-pressure limit, so a small molecule at a reactor's pressure can be far slower, and a surface far faster. The rates aren't checked against measurements, and an error of 10 kJ/mol changes one 8-fold at 300 °C. The methods share their entropies, whose error can be tenfold too, and isn't in the spread.", "200 °C": {"log10_of_the_rate_per_s": {"ωB97M-V": 0.0, "PBE0-D3(BJ)": -1.8, "r²SCAN-D4": -3.1, "ωB97M(2)": -4.8, "CCSD(T)": -4.5}, "spread_across_methods_in_powers_of_ten": 4.8, "in_ωB97M-V": {"set_by": "the products' parting", "ΔH_kJ_per_mol": 180, "log10_of_the_prefactor_of_exp(−ΔH/RT)_per_s": 19.9}}, "300 °C": {"log10_of_the_rate_per_s": {"ωB97M-V": 3.4, "PBE0-D3(BJ)": 1.9, "r²SCAN-D4": 0.8, "ωB97M(2)": -0.5, "CCSD(T)": -0.3}, "spread_across_methods_in_powers_of_ten": 3.9, "in_ωB97M-V": {"set_by": "the products' parting", "ΔH_kJ_per_mol": 179, "log10_of_the_prefactor_of_exp(−ΔH/RT)_per_s": 19.8}}, "400 °C": {"log10_of_the_rate_per_s": {"ωB97M-V": 5.8, "PBE0-D3(BJ)": 4.5, "r²SCAN-D4": 3.6, "ωB97M(2)": 2.5, "CCSD(T)": 2.6}, "spread_across_methods_in_powers_of_ten": 3.3, "in_ωB97M-V": {"set_by": "the products' parting", "ΔH_kJ_per_mol": 178, "log10_of_the_prefactor_of_exp(−ΔH/RT)_per_s": 19.6}}}, "species": [{"species": "WCl5(NEtMe)", "name": "pentachloro(ethylmethylamido)tungsten", "formula": "C3H8Cl5NW", "spin": "singlet", "starts_relaxed": {"by the learned potential": 32, "by DFT, until clearly higher": 1}, "in_PBE0-D3(BJ)": {"bonds_to_the_centre": [{"ligand": "Cl", "count": 4, "distances_Å": {"W–Cl": 2.3}, "bond_order": 0.88, "relaxed_force_constant_N_per_m": 207, "ligand's_intrinsic_charge_e": -0.28}, {"ligand": "Cl", "count": 1, "distances_Å": {"W–Cl": 2.323}, "bond_order": 0.83, "relaxed_force_constant_N_per_m": 205, "ligand's_intrinsic_charge_e": -0.33}, {"ligand": "NEtMe", "count": 1, "distances_Å": {"W–N": 1.932}, "bond_order": 1.13, "relaxed_force_constant_N_per_m": 373, "ligand's_intrinsic_charge_e": 0.06}], "angles_degrees": {"Cl–W–Cl": [89, 90, 91, 178, 180], "Cl–W–N": [88, 90, 91, 92, 177]}, "centre's_charge_e": {"intrinsic": 1.4, "Bader": 2.61}, "dipole_moment_D": 5.67, "highest_filled_level_eV": -7.98, "orbital_gap_eV": 3.48, "zero_point_energy_kJ_per_mol": 310.0, "entropy_at_298_K_J_per_mol_K": 522, "strongest_harmonic_infrared_bands_[cm⁻¹,km/mol]": [[329, 39], [357, 356], [908, 37], [1013, 47], [1154, 28]], "atoms_Å": "W 0.000 0.000 0.000; Cl 0.560 2.220 -0.221; Cl -2.146 0.462 -0.699; Cl 2.168 -0.435 0.643; Cl -0.552 -2.230 0.212; Cl 0.579 -0.404 -2.213; C 0.807 0.089 3.900; C 0.250 0.994 2.815; N -0.547 0.253 1.835; C -1.739 -0.325 2.419; H 1.424 0.682 4.577; H 1.432 -0.690 3.463; H 0.017 -0.380 4.485; H 1.058 1.506 2.300; H -0.405 1.760 3.246; H -2.551 -0.320 1.692; H -1.547 -1.366 2.697; H -2.035 0.237 3.305"}}, {"species": "WCl5", "name": "tungsten pentachloride", "formula": "Cl5W", "spin": "doublet", "⟨S²⟩_in_ωB97M-V": 0.755, "starts_relaxed": {"by the learned potential": 16, "by DFT, until clearly higher": 6}, "in_PBE0-D3(BJ)": {"bonds_to_the_centre": [{"ligand": "Cl", "count": 2, "distances_Å": {"W–Cl": 2.3}, "bond_order": 0.88, "relaxed_force_constant_N_per_m": 226, "ligand's_intrinsic_charge_e": -0.32}, {"ligand": "Cl", "count": 2, "distances_Å": {"W–Cl": 2.233}, "bond_order": 1.04, "relaxed_force_constant_N_per_m": 250, "ligand's_intrinsic_charge_e": -0.21}, {"ligand": "Cl", "count": 1, "distances_Å": {"W–Cl": 2.219}, "bond_order": 1.07, "relaxed_force_constant_N_per_m": 264, "ligand's_intrinsic_charge_e": -0.18}], "angles_degrees": {"Cl–W–Cl": [89, 91, 116, 122, 177]}, "centre's_charge_e": {"intrinsic": 1.24, "Bader": 2.3}, "centre's_intrinsic_spin_population": 0.86, "dipole_moment_D": 0.67, "highest_filled_level_eV": -6.97, "orbital_gap_eV": 2.32, "zero_point_energy_kJ_per_mol": 17.0, "entropy_at_298_K_J_per_mol_K": 407, "strongest_harmonic_infrared_bands_[cm⁻¹,km/mol]": [[120, 22], [369, 156], [397, 149], [417, 9], [426, 81]], "atoms_Å": "W 0.000 0.000 0.000; Cl 0.737 0.326 -2.154; Cl -2.106 0.159 -0.725; Cl -0.787 -0.233 2.148; Cl 1.057 -1.947 0.122; Cl 0.979 1.917 0.596"}}, {"species": "NEtMe", "name": "ethylmethylaminyl radical", "formula": "C3H8N", "smiles": "CC[N]C", "spin": "doublet", "⟨S²⟩_in_ωB97M-V": 0.754}], "notes_on_the_results": {"doubts": ["ωB97M-V's reaction energy is 41 kJ/mol below CCSD(T)'s 245 (both electronic), so the main value is unsure."]}, "run_times": ["search over shapes, conformers and spins, with the learned potential OrbMol-v2, 3 runs (6 to 18 atoms): 15 to 159 s each on 4 vCPUs (AMD EPYC, Intel Xeon).", "PBE0-D3(BJ) relaxations and vibrations, in the DFT code (18 atoms): 433 s on 16 vCPUs (AMD EPYC).", "single points in four functionals, with PBE0's charges and bond orders, in the DFT code (18 atoms): 301 s on 16 vCPUs (AMD EPYC).", "PBE0-D3(BJ) relaxations and vibrations, in the DFT code, 2 runs (6 to 12 atoms): 32 to 1,772 s each on 4 vCPUs (AMD EPYC).", "single points in four functionals, with PBE0's charges and bond orders, in the DFT code, 2 runs (6 to 12 atoms): 47 to 186 s each on 4 vCPUs (AMD EPYC).", "PBE0 single points without and with spin–orbit coupling, in the DFT code (18 atoms): 53 s on 8 vCPUs (AMD EPYC).", "CCSD(T) in a triple-zeta basis, and MP2 in a quadruple-zeta one, in the DFT code (18 atoms): 33 s on one H200.", "PBE0 single points without and with spin–orbit coupling, in the DFT code, 2 runs (6 to 12 atoms): 33 to 89 s each on 4 vCPUs (AMD EPYC).", "CCSD(T) in a triple-zeta basis, and MP2 in a quadruple-zeta one, in the DFT code (6 atoms): 639 s on 16 vCPUs (AMD EPYC).", "CCSD(T) in a triple-zeta basis, and MP2 in a quadruple-zeta one, in the DFT code (12 atoms): 94 s on 8 vCPUs (AMD EPYC).", "PBE0-D3(BJ) single points of the two unrelaxed fragments, in the DFT code (6 atoms): 52 s on 8 vCPUs (AMD EPYC)."]}